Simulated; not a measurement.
{"formula": "VWO4", "space_group": "P-1", "property": "refractive index and optical absorption", "method": {"name": "r²SCAN+U by independent particles, moved to HSE06's gap, without excitons, local fields, phonons or spin–orbit coupling", "program": "dft", "known_error": "We have no test on magnets, and in our tests on 54 other crystals with direct gaps over 1.2 eV, it missed the refractive index measured below the gap by 3% on average."}, "notes": ["Those differ slightly, which adds to the error of any difference between the runs, and can by itself fail a check.", "In a magnet one shift for all transitions is crude, and those within an ion's own shell, which colour many such crystals, are missing. If p, d or f levels of W form a band edge, spin–orbit coupling mixes them, which can brighten a weak or forbidden transition, though not one that parity forbids, and can shrink the spread between polarisations.", "Spin–orbit coupling, which is left out, may change the gap and this spectrum.", "The onsets share the error of HSE06's gap. In our tests on 44 magnetic insulators of 3d metals, HSE06 missed the measured gap, mostly an edge of absorption, by 0.7 eV on average, and was usually too wide.", "The remaining notes are on the crystal's structure and ground state.", "The gap in r²SCAN+U may be too narrow, but a U on Mo or W can also open a gap in a crystal that is really a metal.", "The magnetic orders were compared without spin–orbit coupling, which is strong on W, and can change which is lowest.", "r²SCAN+U can choose the wrong magnetic order, or give one to a crystal that really has none."], "caution": "Some of these results are doubtful; see the notes after them.", "structure": {"cell": {"a": 4.61, "b": 5.147, "c": 5.496, "alpha": 88.43, "beta": 90.14, "gamma": 89.74}, "sites": [["V", "2i", -0.0075, 0.2546, 0.1525], ["W", "2i", 0.4984, 0.7566, 0.3334], ["O", "2i", 0.2255, 0.5899, 0.1257], ["O", "2i", 0.2298, 0.0967, 0.8717], ["O", "2i", 0.2743, 0.0787, 0.3769], ["O", "2i", 0.2853, 0.5924, 0.621]], "relaxed_in": "r²SCAN+U (U = 1 eV on V and 3 eV on W)", "starting_structure": "a calculated one from the Open Quantum Materials Database"}, "values": {"refractive_index_at_long_wavelengths": 2.6, "electronic_permittivity": 6.78, "refractive_index_at_589_nm": 2.52, "refractive_index_at_589_nm_by_polarisation": {"at 44° from a": 2.2, "at 44° from c": 2.58, "at 46° from b": 2.78}, "birefringence_at_long_wavelengths": 0.226, "birefringence_at_589_nm": 0.581, "abbe_number": null, "onset_of_direct_absorption_at_1_per_μm_eV": 1.37, "onset_above_band_gap_eV": 0.14, "onset_of_direct_absorption_at_10_per_μm_eV": 1.83, "direct_absorption_at_589_nm_per_μm": 8.3, "efficiency_of_an_ideal_solar_cell_0.5_μm_thick_by_direct_absorption_percent": 29.7}, "ground_state": {"method": "r²SCAN+U", "program": "dft", "energy_above_hull_meV_per_atom": 35, "magnetic_order": "antiferromagnetic"}, "notes_on_the_results": {"notes": ["Every transition is moved up by 0.12 eV, which makes the least direct gap 1.27 eV, as in HSE06. The band gap in HSE06 is 1.23 eV, and without phonons nothing is absorbed between the two.", "The transition across r²SCAN+U's least direct gap is forbidden or nearly so: its Kane energy 2|p|²/m is under 0.01 eV. The first transition at that point whose mean Kane energy is 1 eV or more lies 2.83 eV higher.", "Some polarisation reaches 1 per μm at 1.32 eV, and at 1.47 eV all of them do, a spread of 0.15 eV. The first polarisation lies at 42° from c and the last at 40° from c, 64° apart.", "Up to 8 eV, the mean ε₂, smoothed, has peaks of 3.0 at 1.9 eV, 2.5 at 2.9 eV and 5.8 at 5.3 eV.", "Light of 589 nm lies above the direct gap, so the index there is the real part of a complex one, which we haven't tested and which can change fast with the wavelength. The mean index doesn't rise from 656 nm to 486, where it is 2.70 and 2.54, so it has no Abbe number.", "Sunlight (AM1.5G) offers 38.5 mA/cm² above the band gap of 1.23 eV, of which a film 500 nm thick on a mirror, with no reflection at its front, absorbs 34.5. With only the radiative loss of a perfect absorber with that gap, a film's efficiency would be 29.7%.", "HSE06 can hold up moments and open a false gap in a compound of a 4d or 5d metal that is really a metal, as many ruthenates and molybdates are.", "The remaining notes are on the crystal's structure and ground state.", "The crystal lies 35 meV per atom above another structure of this formula, one built by analogy with a form of CrWO₄, in space group Cmmm.", "A U works against bonds between atoms of Mo or W, and favours moments in their place: in our tests with r²SCAN, it removed the pairs of MoO₂'s measured structure, and took the real La₂Mo₂O₇ from 9 to 67 meV per atom above the hull. Here such atoms have moments and lie near enough to bond, so those moments, the structure and any gap may be false, and the crystal may seem more stable than it is."]}, "run_times": {"this_property": ["HSE06 single point with band energies (24 atoms, 24 k-points, bands at 6 k-points, spin-polarised): 84 s on 16 vCPUs (AMD EPYC).", "PBEsol+U single point, 2 runs (24 atoms, 12 k-points, spin-polarised): 7 to 16 s each on 4 vCPUs (AMD EPYC).", "PBEsol+U search for the lowest filling of the orbitals (24 atoms, 12 k-points, spin-polarised, light settings): 88 s on 4 vCPUs (AMD EPYC).", "HSE06 single point with band energies (24 atoms, 24 k-points, bands at 6 k-points, spin-polarised): 7.0 min on 16 vCPUs (AMD EPYC).", "r²SCAN+U single point with independent-particle optics, 2 runs (24 atoms, 160 k-points, spin-polarised): 2.2 min (1 k-point for the optics, 70 empty bands) and 45 min (102 empty bands) on 16 vCPUs (AMD EPYC).", "Together these used 15 vCPU-hours."]}}